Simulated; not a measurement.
{"formula": "BiInSe3", "space_group": "Pnma", "property": "relaxed structure and formation energy", "method": {"name": "r²SCAN+rVV10", "program": "dft", "known_error": "On compounds with a large volume per atom in our tests, it missed measured formation enthalpies by 0.06 eV per atom and volumes by 1.7% on average. Its competing phases and elements may have used any of our builds. Put on one zero, their energies agreed within 0.13 meV per atom in nine of ten, but about one magnetic run in fifty ended in another state."}, "notes": ["A learned potential took the relaxation's first steps, and DFT finished it. No distortion of lower symmetry was looked for, except any that an order of spins or orbitals brings, so the crystal may be unstable against one.", "The values with spin–orbit coupling rest on a further run, with no atom moved. All the others leave it out. In our tests on four compounds of Pb, formation energies lay 0.12 eV per atom below measured enthalpies on average without the coupling, and 0.03 below with it.", "The hull is built from a list of measured and predicted phases of these elements, in the same method. Most of those were relaxed by a learned potential and then loosely by DFT, which in a few left the potential's cell as it was.", "Without spin–orbit coupling, which lowers free atoms of Tl, Pb, Bi and Po, the cohesive energy is too high.", "A label such as Se1 counts that element's sites, in the structure's order.", "The formation energy is relative to rhombohedral Bi, fcc In and trigonal Se.", "Without spin–orbit coupling, the gap in r²SCAN+rVV10 of a compound of Pb, Bi or Po can be far wider than the real one, as it is in PbTe and Bi₂Te₃.", "With spin–orbit coupling a gap in r²SCAN+rVV10 is usually too narrow, so it needn't be nearer the real one than the gap without."], "caution": "Some of these results are doubtful; see the notes after them.", "values": {"formation_energy_eV_per_atom": -0.56, "energy_above_hull_meV_per_atom": 0, "cohesive_energy_eV_per_atom": 3.22, "band_gap_eV": 1.38, "gap_is_direct": false, "least_direct_gap_eV": 1.55, "density_g_per_cm3": 6.81, "volume_Å3_per_atom": 27.35, "magnetic_order": "none", "formation_energy_with_spin_orbit_eV_per_atom": -0.51, "band_gap_with_spin_orbit_eV": 1.0, "least_direct_gap_with_spin_orbit_eV": 1.19, "dimensions_of_bonding": 3, "is_polar": false, "nearest_neighbours_Å": {"In–Se": 2.68, "Bi–Se": 2.77}, "neighbours": {"Bi": "6 Se (3 at 2.77 to 2.80 and 3 at 3.18 to 3.22 Å)", "In": "6 Se at 2.68 to 2.90 Å [InSe₆ octahedron, angles 87 to 97°]", "Se1": "3 In (1 at 2.68 and 2 at 2.72 Å) and 1 Bi at 3.22 Å", "Se2": "3 Bi (1 at 2.77 and 2 at 3.18 Å) and 2 In at 2.90 Å", "Se3": "1 In at 2.69 Å and 2 Bi at 2.80 Å"}, "shortest_distances_of_other_pairs_Å": {"In–In": 3.82}, "lowest_mixture_of_other_formulas": [{"formula": "Bi2Se3", "space_group": "R-3m", "share_of_atoms": 0.5, "formation_energy_eV_per_atom": -0.439, "structure_is_from": "the Materials Project"}, {"formula": "In2Se3", "space_group": "I4_1/amd", "share_of_atoms": 0.5, "formation_energy_eV_per_atom": -0.674, "structure_is_by_analogy": true}], "energy_above_that_mixture_meV_per_atom": -3}, "measured": ["Measured on InBiSe3 (alloy, R-3m): band gap 0.85 eV (film, optical)."], "structure": {"cell": {"a": 9.821, "b": 4.073, "c": 13.677}, "sites": [["Bi", "4c", 0.0224, 0.25, 0.1474], ["In", "4c", 0.1523, 0.25, 0.5446], ["Se", "4c", -0.0003, 0.25, 0.3822], ["Se", "4c", 0.1634, 0.25, 0.9716], ["Se", "4c", 0.3023, 0.25, 0.7094]], "relaxed_in": "r²SCAN+rVV10", "before_relaxation": {"source": "a calculated one from the Alexandria database", "space_group": "Pnma", "cell": {"a": 10.064, "b": 4.155, "c": 13.85}, "sites": [["Bi", "4c", 0.0251, 0.25, 0.14], ["In", "4c", 0.148, 0.25, 0.5458], ["Se", "4c", 0.0005, 0.25, 0.3819], ["Se", "4c", 0.1638, 0.25, 0.9672], ["Se", "4c", 0.3043, 0.25, 0.7047]]}}, "notes_on_the_results": {"notes": ["Through its 6 Se, Bi shares edges with 4 Bi and 3 In, and corners with 5 In. Through its 6 Se, In shares edges with 3 Bi and 4 In, and corners with 5 Bi.", "Another structure of this formula, one built by analogy in space group P2_1/m, lies 6 meV per atom above the crystal.", "No moments survive from a start with parallel spins.", "The band gap is indirect, from a point near k = (0, 0.17, 0) to Γ. At their nearest, the two edges' k-points lie 0.26 Å⁻¹ apart. The least direct gap lies at Γ. Here k is in the reciprocal axes of the conventional cell.", "Its band edges weren't searched for again with spin–orbit coupling, so its gap with that may be too wide."]}, "run_times": {"relaxation_and_ground_state": ["The learned potential PET-MAD, first guess at the structure, which DFT may not use (20 atoms): 19 s on 4 vCPUs (AMD EPYC).", "r²SCAN+rVV10 single point, 2 runs (20 atoms): 14 s (12 k-points) and 40 s (20 k-points, spin-polarised) on 4 vCPUs (AMD EPYC).", "r²SCAN+rVV10 relaxation, 2 runs (20 atoms): 23 s (72 k-points, 2 steps) and 25 s (20 k-points, 9 steps) on 16 vCPUs (AMD EPYC).", "r²SCAN+rVV10 single point with band energies, 3 runs (20 atoms, 20 k-points): from 13 s (bands at 10 k-points) to 18 s (bands at 43 k-points) on 16 vCPUs (AMD EPYC), summing to 46 s.", "r²SCAN+rVV10+SOC single point with band energies (20 atoms, 12 k-points, bands at 15 k-points): 52 s on 16 vCPUs (AMD EPYC).", "Together these used 44 vCPU-minutes."]}}